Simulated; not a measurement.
{"material": "amorphous Si₄₀N₃₅H₂₅ at 2.355 g/cm³", "nominal_atomic_percent": {"H": 25.0, "N": 35.0, "Si": 40.0}, "how_its_cells_were_made": "Learned potentials (NEPs) cooled 6 melts of about 120 atoms (starting temperature 3500 to 4000 K) at 7.7 to 33 K/ps, at the stated density. Of several coolings of each, the amorphous one of lowest energy was annealed by the learned potential PET-MAD. The amorphous ones were 1 from NEP89 and 5 from the NEP fitted to PBEsol. VASP, in r²SCAN+rVV10 without spin, then relaxed each glass's atoms at 0 K. Springs hindered gas molecules from forming while it was hot. The density is an input. So fast a quench leaves far more dangling bonds than a real film has, and the composition may really crystallise or unmix.", "cell": "Number 1 of 6. One cell's values scatter about the glass's.", "atoms_in_the_cell": {"H": 30, "N": 42, "Si": 48}, "structure": {"method": "A learned potential's quench, last relaxed in r²SCAN+rVV10 by our DFT code.", "cubic_cell_side_angstrom": 11.151, "positions_angstrom": {"H": [[2.17, 2.46, 8.29], [4.79, 0.23, 6.84], [9.23, 10.06, 5.53], [7.35, 9.67, 4.7], [7.72, 7.62, 7.9], [4.78, 0.75, 8.61], [7.06, 3.79, 10.9], [10.89, 6.12, 4.34], [0.39, 2.57, 6.67], [1.49, 4.6, 7.41], [3.44, 5.94, 9.94], [6.78, 7.04, 5.7], [2.84, 3.71, 0.64], [9.47, 1.3, 5.09], [10.85, 2.8, 4.52], [5.08, 4.89, 10.23], [5.88, 3.12, 3.76], [1.18, 6.58, 6.45], [7.29, 0.39, 5.73], [7.76, 10.06, 7.1], [1.15, 4.29, 4.72], [9.35, 7.58, 5.49], [3.82, 9.32, 1.35], [6.57, 7.89, 3.42], [2.11, 1.19, 3.9], [6.46, 9.73, 8.97], [4.4, 10.17, 8.52], [10.57, 5.42, 8.42], [0.6, 7.96, 9.83], [3.85, 4.53, 7.65]], "N": [[4.03, 10.66, 4.48], [9.1, 9.81, 9.42], [9.06, 10.79, 0.91], [7.41, 1.0, 8.84], [5.05, 2.28, 10.59], [10.93, 0.73, 2.84], [7.17, 6.82, 10.36], [9.74, 0.56, 7.52], [0.64, 9.75, 7.92], [2.39, 9.91, 10.04], [2.35, 1.24, 0.35], [4.68, 8.27, 10.14], [0.1, 0.55, 9.9], [0.48, 11.02, 5.45], [5.83, 2.98, 7.94], [5.32, 7.13, 1.29], [0.33, 3.22, 11.02], [3.43, 3.36, 3.95], [9.24, 2.26, 0.27], [2.74, 7.73, 8.22], [7.96, 5.08, 8.35], [3.74, 6.35, 5.84], [5.49, 5.75, 3.74], [0.59, 10.01, 0.87], [9.18, 7.9, 0.78], [2.32, 8.83, 5.75], [9.75, 2.94, 8.9], [6.13, 10.34, 2.51], [9.4, 5.12, 10.78], [6.97, 9.32, 0.14], [8.33, 5.47, 4.3], [4.6, 1.47, 2.17], [2.55, 5.73, 3.1], [9.98, 4.19, 2.26], [7.6, 5.61, 1.7], [6.17, 4.62, 6.16], [1.13, 3.06, 2.45], [3.88, 7.98, 3.53], [4.77, 10.88, 11.15], [5.15, 4.21, 1.57], [5.38, 6.47, 8.19], [1.74, 9.81, 3.28]], "Si": [[10.44, 10.59, 1.85], [1.57, 10.23, 6.5], [8.68, 9.38, 11.08], [6.75, 5.79, 4.91], [7.28, 3.82, 7.46], [3.81, 7.91, 1.77], [9.56, 6.75, 4.27], [8.69, 1.91, 7.99], [3.33, 2.63, 5.54], [1.41, 11.04, 10.91], [10.01, 3.85, 0.62], [10.6, 2.58, 3.08], [5.59, 3.82, 11.09], [9.49, 4.67, 9.1], [1.88, 6.52, 1.56], [7.22, 9.2, 3.3], [8.16, 2.21, 3.17], [1.67, 2.82, 0.84], [1.56, 8.75, 9.04], [10.49, 10.68, 8.71], [8.38, 4.49, 2.83], [7.67, 10.42, 8.53], [4.03, 7.04, 9.16], [5.16, 0.3, 3.42], [8.14, 1.15, 1.03], [3.05, 9.26, 4.24], [6.69, 1.42, 4.82], [2.45, 7.33, 6.55], [4.1, 1.23, 0.49], [5.9, 5.72, 2.05], [5.46, 2.86, 6.21], [9.39, 8.4, 2.5], [7.05, 6.55, 8.67], [9.98, 0.15, 5.84], [8.41, 6.36, 0.34], [3.87, 6.36, 4.09], [1.06, 0.17, 3.84], [4.74, 5.47, 6.96], [5.77, 1.69, 9.08], [10.5, 2.06, 10.22], [4.1, 9.88, 9.92], [1.08, 8.8, 2.05], [6.31, 10.75, 0.82], [4.74, 3.08, 2.83], [6.05, 7.9, 11.09], [3.58, 0.33, 5.97], [1.67, 3.18, 7.08], [1.96, 4.14, 3.49]]}}, "density": {"method": "It's an input.", "g_per_cm3": 2.35}, "pressure": {"method": "The static pressure at that density, in r²SCAN+rVV10 by our DFT code.", "known_error": "It was within 1.5 GPa of VASP's in 19 films. It depends on the quench, and isn't a prediction of a deposited film's stress.", "gpa": 0.2}, "thermal_conductivity": {"method": "Calculated by the harmonic theory of Allen and Feldman, in r²SCAN+rVV10 without spin, by our plane-wave PAW DFT code. That relaxed the cell's atoms again at its volume, to 0.003 eV/Å, and found its force constants by perturbation theory, at 500 eV and the k-point (¼, ¼, ¼). They were interpolated to 4×4×4 wavevectors, with the long-ranged forces of the Born charges. A mode's diffusivity sums its couplings to the others by the heat flux, and we gave that sum's delta function a Gaussian's standard deviation of 1.7 meV, which is four spacings of the lower half of the modes. The modes have Bose–Einstein statistics, and the structure is frozen at every temperature. Anharmonicity, the long free paths of sound waves, any electrons' heat and a film's interfaces are left out.", "known_error": "It failed its check, and can read far too low. For 17 films of silicon nitride, silicon and carbon at room temperature, it gave a median 0.7 of the measured value, and 0.4 to 1.0 for eight in ten. It told them apart no better than one constant does. Hydrogenated silicon came out at a third of the measured value, and a bulk diamond-like carbon at under a tenth. Three carbon films read 0.8 to 1.5 at room temperature, and 0.4 to 0.9 at 100 K.", "at_300_k_w_per_m_k": 0.874, "along_x_y_and_z_at_300_k_w_per_m_k": [0.867, 0.962, 0.793], "by_temperature_w_per_m_k": {"100 K": 0.369, "150 K": 0.556, "200 K": 0.694, "250 K": 0.796, "300 K": 0.874, "400 K": 0.981, "500 K": 1.05, "600 K": 1.09}}, "dielectric_response": {"method": "Perturbation theory in r²SCAN+rVV10 by our DFT code, on a shifted 2×2×2 mesh, with the ions' part from the harmonic modes at Γ. One soft mode can dominate that part in a cell.", "known_error": "These weren't checked against measurements, and defect levels in a quenched cell's gap can inflate them. In 16 cells the electronic constant was a median 7% above that of a method in VASP, and the static one 11%.", "electronic_dielectric_constant": 4.49, "static_dielectric_constant": 7.43, "mean_born_charges_e": {"H": -0.46, "N": -2.57, "Si": 2.53}}, "run_times": ["r²SCAN+rVV10 relaxation, perturbation theory with a field and Allen–Feldman sums in our DFT code (120 atoms): 766 s on 16 vCPUs (AMD EPYC)."]}